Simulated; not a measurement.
{"formula": "Ho5PdBi2", "space_group": "Pnma", "property": "Bader charges", "method": {"name": "r²SCAN+rVV10, with Bader's analysis of the density", "program": "our DFT code", "known_error": "In our tests on ten compounds of lanthanides with 4f in the core, our DFT code's charge on the lanthanide was 0.03 to 0.08 e higher than VASP's, and no other element's differed by more."}, "notes": ["Sites are numbered by element in the order of the structure's list, and are given only where an element's atoms differ by 0.05 e or more.", "A Bader charge is not an oxidation state: in a salt it's usually smaller, and in an alloy it also counts how the atoms share the space.", "Our own script averages the atoms' charges, and gives any maximum of the density on a bond between two like atoms of a non-metal or metalloid to those atoms.", "Electrons between the atoms, as in an electride, count as an atom's unless the density has a maximum there.", "The values leave out spin–orbit coupling.", "The remaining notes are on the crystal's structure and ground state.", "Ho is calculated as trivalent, with its 4f electrons held in the core, so their moment and levels are left out. Its PAW file is pslibrary's, regenerated with an added f projector that was set by agreement with VASP.", "The ground state's values with spin–orbit coupling are our DFT code's without it, plus the changes that VASP finds in r²SCAN, since our DFT code can't add it with our PAW files that hold 4f electrons in the core."], "caution": "The crystal's structure or ground state is in some doubt; see the notes after the results.", "structure": {"cell": {"a": 12.206, "b": 8.883, "c": 7.996}, "sites": [["Ho", "4c", -0.0001, 0.25, 0.043], ["Ho", "4c", 0.2098, 0.25, 0.3362], ["Ho", "4c", 0.3037, 0.25, 0.8658], ["Ho", "8d", 0.0671, 0.0465, 0.6806], ["Pd", "4c", 0.4852, 0.25, 0.0823], ["Bi", "8d", 0.1739, 0.5074, 0.0655]], "relaxed_in": "r²SCAN+rVV10", "starting_structure": "a calculated one from the Materials Project"}, "values": {"mean_charges_e": {"Ho": 1.25, "Pd": -2.54, "Bi": -1.86}, "charges_of_unlike_sites_e": {"Ho1": 1.14, "Ho2": 1.45, "Ho3": 1.33, "Ho4": 1.18}, "mean_basin_volumes_Å3": {"Ho": 20.4, "Pd": 34.7, "Bi": 40.2}}, "ground_state": {"method": "r²SCAN+rVV10", "program": "our DFT code", "energy_above_hull_meV_per_atom": 0, "magnetic_order_without_4f_moments": "ferromagnetic", "kind_of_order_is_decided_in_this_method": false}, "notes_on_the_results": {"notes": ["The remaining notes are on the crystal's structure and ground state.", "The magnetic order is undecided, since a rougher run with opposed spins, which are slight within the atomic spheres, ended near or below parallel spins and wasn't followed up. DFT often gives a metal weak moments, outside its 4f shells, that the real one lacks, so this one's may not be real. In the real crystal, ordered 4f spins can induce such weak moments, and set their order."]}, "run_times": {"this_property": ["Our DFT code, r²SCAN+rVV10 single point with Bader charges (32 atoms, 96 k-points, spin-polarised): 4.8 min on 16 vCPUs (AMD EPYC)."]}}